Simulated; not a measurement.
{"formula": "Be3Al2Si6O18", "space_group": "P6/mcc", "property": "an insulator's onset of absorption, refractive index and limiting solar efficiency", "method": {"name": "an absorption spectrum, starting from the crystal as relaxed in r²SCAN", "program": "dft", "settings": {"gap": "G0W0", "wavelength": 589, "thickness": 500}, "run_in": "r²SCAN", "by_quantity": ["optical gap: r²SCAN with independent particles and G₀W₀'s gap, where absorption reaches 1 per μm; by direct transitions alone, 0.90 eV above the indirect gap", "band gap: G₀W₀ from r²SCAN", "birefringence: r²SCAN with independent particles and G₀W₀'s gap, at 589 nm; in size", "birefringence: r²SCAN with independent particles and G₀W₀'s gap, at long wavelengths; in size", "electronic permittivity: r²SCAN with independent particles and G₀W₀'s gap; a mean over directions", "refractive index: r²SCAN with independent particles and G₀W₀'s gap, at 589 nm; a mean over directions", "refractive index: r²SCAN with independent particles and G₀W₀'s gap, at long wavelengths; a mean over directions"], "in_general": "Direct transitions are summed as independent particles, usually on r²SCAN's bands, and all are moved by one shift, to the chosen method's least direct gap. Excitons, local fields, phonons and spin–orbit coupling are left out. Abbe numbers are typically a quarter too high, and absorption near the edge is often only half the measured. The DFT code gives the shifted dielectric function and the gap's transitions, from few k-points, since it interpolates by k·p theory. Our own scripts work out the absorption, indices, Kane energy and a film's limiting efficiency under NREL's ASTM G173 spectrum.", "caveats": ["A shift to G₀W₀'s gap, with no excitons to draw the absorption back down, tends to make the index and its dispersion too low, most where the gap is wide."]}, "notes": ["A shift to G₀W₀'s gap, with no excitons to draw the absorption back down, tends to make the index and its dispersion too low, most where the gap is wide. Our tests of the index and the Abbe number were with HSE06's gap."], "values": {"photon_energy_at_which_absorption_reaches_1_per_μm_in_eV": "9.87 (by direct transitions alone, 0.90 eV above the indirect gap)", "height_of_the_onset_of_absorption_above_the_band_gap_in_eV": 0.9, "Kane_energy_of_the_transition_across_the_least_direct_gap_in_eV": 0.0, "spread_of_the_onset_of_absorption_between_polarisations_in_eV": 0.29, "absorption_coefficient_at_589_nm_in_per_μm": 0, "limiting_solar_efficiency_of_a_film_500_nm_thick_in_%": 0, "refractive_index_at_589_nm": 1.5, "refractive_index_at_589_nm_if_that_lies_below_the_direct_gap": 1.5, "long-wave_refractive_index_by_independent_particles": 1.49, "electronic_permittivity_by_independent_particles": 2.22, "birefringence_at_589_nm": 0.003, "birefringence_at_589_nm_if_that_lies_below_the_direct_gap": 0.003, "long-wave_birefringence_by_independent_particles": 0.003, "Abbe_number": 117.8, "band_gap_by_G₀W₀_to_which_the_spectrum_is_moved_in_eV": 8.97}, "structure": {"cell": {"a": 9.215, "c": 9.212}, "sites": [["Be", "6f", 0.5, 0, 0.25], ["Al", "4c", "1/3", "2/3", 0.25], ["Si", "12l", 0.1157, 0.3881, 0], ["O", "12l", 0.0738, 0.7633, 0], ["O", "24m", 0.1453, 0.4991, 0.1454]], "relaxed_in": "r²SCAN", "starting_structure": "a measured one from the Crystallography Open Database"}, "notes_on_the_results": {"notes": ["Optical spectrum by independent particles, in the DFT code with r²SCAN, without excitons, local fields, phonons or spin–orbit coupling. Every transition is moved up by 2.84 eV, which makes the least direct gap the same as in G₀W₀ from r²SCAN, 9.06 eV. The band gap in G₀W₀ from r²SCAN is 8.97 eV, and without phonons nothing is absorbed between the two.", "The transition across r²SCAN's least direct gap, at Γ, is forbidden or nearly so: its Kane energy 2|p|²/m is under 0.01 eV. The first one at that point whose mean Kane energy is 1 eV or more lies 1.09 eV higher.", "Averaged over polarisations, absorption reaches 1 per μm (10⁴ cm⁻¹) at 9.87 eV, which is 0.90 eV above the band gap of 8.97 eV, and 10 per μm at 10.91 eV. At 589 nm (2.10 eV) there is none. Direct absorption that is under 1 per μm, but can still matter in a thick piece, begins at the least direct gap of 9.06 eV.", "Some polarisation reaches 1 per μm at 9.84 eV, and at 10.13 eV all of them do, a spread of 0.29 eV. By axis, it is first reached at 10.13 eV across c and 9.84 eV along c.", "Up to 16 eV, the mean ε₂ has a peak of 3.3 at 14.0 eV.", "With the ions held, the mean permittivity is 2.22 in the static limit, for a long-wave index of 1.49 and a birefringence of 0.003. At 589 nm the mean refractive index is 1.50, with a birefringence of 0.003. The mean index rises by 0.0042 from 656 to 486 nm, for an Abbe number of 117.8.", "So wide a gap takes little sunlight: a film 500 nm thick would have a limiting efficiency of 0.0%."]}, "run_times": {"this_calculation": ["G₀W₀@r²SCAN quasiparticle energies with their ground state, 3 runs (58 atoms): from 1.7 min (1 k-point, 1,821 bands, 105 eV screening cutoff) to 13 min (6 k-points, 1,682 bands, 100 eV screening cutoff) on 16 vCPUs, summing to 25 min.", "G₀W₀@r²SCAN quasiparticle energies with their ground state, 2 runs (58 atoms): 11 min (1 k-point, 6,615 bands, 260 eV screening cutoff) and 18 min (3×3×3 k-mesh, 1,682 bands, 100 eV screening cutoff) on 60 vCPUs (AMD EPYC).", "G₀W₀@r²SCAN quasiparticle energies with their ground state (58 atoms, 1 k-point, 1,682 bands, 100 eV screening cutoff): 5.3 min on 4 vCPUs (AMD EPYC).", "r²SCAN single point with band energies (58 atoms, 3×3×3 k-mesh, bands at 6 k-points): 9 s on 16 vCPUs (AMD EPYC).", "r²SCAN single point with independent-particle optics, 2 runs (58 atoms, 3×3×3 k-mesh): 11 s (1 k-point for the optics, 109 empty bands) and 8.9 min (164 empty bands) on 16 vCPUs.", "Together these used 39 vCPU-hours."]}}